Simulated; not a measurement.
{"formula": "Rb2MoSe4", "space_group": "Pnma", "property": "relaxed structure and formation energy", "method": {"name": "r²SCAN+rVV10", "program": "dft", "known_error": "On compounds with a large volume per atom in our tests, it missed measured formation enthalpies by 0.06 eV per atom and volumes by 1.7% on average. Its competing phases and elements may have used any of our builds. Put on one zero, their energies agreed within 0.13 meV per atom in nine of ten, but about one magnetic run in fifty ended in another state."}, "notes": ["The hull is built from a list of measured and predicted phases of these elements, in the same method. Most of those were relaxed by a learned potential and then loosely by DFT, which in a few left the potential's cell as it was.", "In our tests the cohesive energies of 22 transition metals missed by 0.4 eV per atom on average, and a compound carries its elements' errors in proportion.", "A label such as Rb1 counts that element's sites, in the structure's order.", "The formation energy is relative to bcc Rb, bcc Mo and trigonal Se.", "Our list of phases has no other structure of this formula, so none was compared.", "The gap in r²SCAN+rVV10 is typically 20 to 30% too narrow, by our tests."], "values": {"formation_energy_eV_per_atom": -0.983, "energy_above_hull_meV_per_atom": 0, "cohesive_energy_eV_per_atom": 3.62, "band_gap_eV": 1.13, "gap_is_direct": true, "least_direct_gap_eV": 1.13, "density_g_per_cm3": 4.23, "volume_Å3_per_atom": 32.64, "magnetic_order": "none", "dimensions_of_bonding": 3, "is_polar": false, "nearest_neighbours_Å": {"Mo–Se": 2.3, "Rb–Se": 3.38}, "neighbours": {"Rb1": "9 Se at 3.38 to 3.66 Å", "Rb2": "10 Se at 3.62 to 4.08 Å [1 more Se at 4.65 Å]", "Mo": "4 Se (2 at 2.30, 1 at 2.31 and 1 at 2.33 Å) [MoSe₄ tetrahedron]", "Se1": "1 Mo at 2.31 Å and 4 Rb (1 at 3.38, 1 at 3.42 and 2 at 3.64 Å)", "Se2": "1 Mo at 2.33 Å and 5 Rb at 3.52 to 3.77 Å", "Se3": "1 Mo at 2.30 Å and 5 Rb at 3.53 to 4.08 Å"}, "lowest_mixture_of_other_formulas": [{"formula": "Rb3MoSe4", "space_group": "Pnma", "share_of_atoms": 0.457, "formation_energy_eV_per_atom": -1.078, "structure_is_by_analogy": true}, {"formula": "Rb2Se3", "space_group": "Cmc2_1", "share_of_atoms": 0.286, "formation_energy_eV_per_atom": -0.967, "structure_is_from": "the Materials Project"}, {"formula": "MoSe2", "space_group": "R3m", "share_of_atoms": 0.257, "formation_energy_eV_per_atom": -0.754, "structure_is_from": "the Materials Project"}], "energy_above_that_mixture_meV_per_atom": -20}, "structure": {"cell": {"a": 9.979, "b": 7.208, "c": 12.709}, "sites": [["Rb", "4c", 0.0454, 0.25, 0.1583], ["Rb", "4c", 0.3393, 0.25, 0.889], ["Mo", "4c", 0.249, 0.25, 0.5732], ["Se", "4c", 0.2133, 0.25, 0.3934], ["Se", "4c", 0.477, 0.25, 0.6131], ["Se", "8d", 0.1477, 0.5074, 0.6454]], "relaxed_in": "r²SCAN+rVV10", "before_relaxation": {"source": "a calculated one from the Materials Project", "space_group": "Pnma", "cell": {"a": 10.141, "b": 7.304, "c": 12.913}, "sites": [["Rb", "4c", 0.0448, 0.25, 0.1602], ["Rb", "4c", 0.3417, 0.25, 0.8886], ["Mo", "4c", 0.25, 0.25, 0.5722], ["Se", "4c", 0.2157, 0.25, 0.395], ["Se", "4c", 0.4743, 0.25, 0.6111], ["Se", "8d", 0.1506, 0.505, 0.6432]]}}, "notes_on_the_results": {"notes": ["DFT reaches this structure both by itself and after a learned potential has taken the relaxation's first steps. No distortion of lower symmetry was looked for, except any that an order of spins or orbitals brings, so the crystal may be unstable against one.", "No moments survive from a start with parallel spins.", "The band gap is direct, at Γ."]}, "run_times": {"relaxation_and_ground_state": ["The learned potential PET-MAD, first guess at the structure, which DFT may not use (28 atoms): 12 s on 4 vCPUs (AMD EPYC).", "r²SCAN+rVV10 single point, 3 runs (28 atoms): from 43 s (54 k-points) to 60 s (12 k-points, spin-polarised) on 4 vCPUs (Intel Xeon 6975P-C), summing to 2.6 min.", "r²SCAN+rVV10 relaxation, 2 runs (28 atoms): 34 s (12 k-points, 6 steps) and 46 s (8 k-points, 4 steps) on 4 vCPUs.", "r²SCAN+rVV10 single point with band energies, 2 runs (28 atoms, 12 k-points): 53 s (bands at 4 k-points) and 6.4 min (bands at 47 k-points) on 4 vCPUs.", "Together these used 46 vCPU-minutes."]}}